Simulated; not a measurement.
{"formula": "La2AlSi2", "space_group": "P4/mbm", "property": "electric field gradients and quadrupole couplings", "method": {"name": "r²SCAN", "program": "dft", "known_error": "In our tests on 74 crystals, 83 quadrupole couplings of various elements lay typically 10% from the measured ones, and within 25% four times in five, though small ones can be far off."}, "notes": ["The gradients are for atoms at rest. Vzz is the tensor's principal value of largest size. A coupling is the size of eQVzz/h, for the isotope's tabulated quadrupole moment Q (Stone, IAEA, INDC(NDS)-0833, 2021)."], "caution": "Some of these results are doubtful; see the notes after them.", "structure": {"cell": {"a": 7.147, "c": 4.644}, "sites": [["La", "4g", 0.1797, 0.6797, 0], ["Al", "2b", 0, 0, 0.5], ["Si", "4h", 0.3814, 0.8814, 0.5]], "relaxed_in": "r²SCAN", "starting_structure": "a calculated one from the Alexandria database"}, "values": {"sites": {"La": {"Vzz_1e21_V_per_m2": 7.21, "asymmetry": 0.27, "isotope": "139La", "quadrupole_coupling_size_MHz": 35.9, "highest_NQR_line_MHz": 7.64}, "Al": {"Vzz_1e21_V_per_m2": -1.72, "asymmetry": 0.0, "Vzz_axis": "along c", "isotope": "27Al", "quadrupole_coupling_size_MHz": 6.1, "highest_NQR_line_MHz": 1.83}, "Si": {"Vzz_1e21_V_per_m2": -3.98, "asymmetry": 0.09}}}, "ground_state": {"method": "r²SCAN", "program": "dft", "energy_above_hull_meV_per_atom": 91, "magnetic_order": "none"}, "notes_on_the_results": {"notes": ["By Löwdin's projections, Al's p orbital along the axis of Vzz holds 0.82 electrons, and the two across it 0.63 each on average. These counts move charge from anions to cations, so they compare only between sites with like neighbours, and to about 0.03 electron. In our tests an imbalance of under 0.2 electron followed the gradient poorly.", "At La and Si, a coarser mesh of k-points may change the gradient by up to a quarter, or by 0.04 × 10²¹ V/m² where it is small."]}, "run_times": {"this_property": ["r²SCAN single point with electric field gradients, 2 runs (10 atoms): 9 s (784 k-points) and 10 s (1,664 k-points) on 16 vCPUs (AMD EPYC).", "r²SCAN single point (10 atoms, 350 k-points): 16 s on 4 vCPUs (AMD EPYC).", "Together these used 6.1 vCPU-minutes."]}}